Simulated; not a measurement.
{"formula": "Lu2Cu2O5", "space_group": "Pna2_1", "property": "band gap", "method": {"name": "HSE06, without phonons or spin–orbit coupling", "program": "dft", "known_error": "In our tests on nine magnetic oxides of copper, HSE06's gap was always wider than the measured one, by 1.4 eV on average."}, "notes": ["HSE06's band edges were sought on its k-mesh, at points where the ground state's bands lie at or near their edges, and where its own levels pointed to a narrower gap. So a place that symmetry doesn't fix is usually taken from those bands, and is only rough.", "Excitations within a partly filled d shell can absorb light far below this gap.", "Coordinates of k are in the reciprocal axes of the conventional cell.", "The remaining notes are on the crystal's structure and ground state.", "r²SCAN can choose the wrong magnetic order, or give one to a crystal that really has none."], "structure": {"cell": {"a": 10.689, "b": 3.404, "c": 12.34}, "sites": [["Lu", "4a", 0.0423, 0.2174, 0], ["Lu", "4a", 0.208, 0.2168, 0.3288], ["Cu", "4a", 0.0112, 0.3436, 0.7173], ["Cu", "4a", 0.2382, 0.1516, 0.612], ["O", "4a", 0.0712, 0.2806, 0.5665], ["O", "4a", 0.076, 0.724, 0.3572], ["O", "4a", 0.1248, 0.3255, 0.1645], ["O", "4a", 0.1782, 0.2139, 0.7633], ["O", "4a", 0.1743, 0.7193, 0.9723]], "relaxed_in": "r²SCAN", "starting_structure": "a measured one from the Crystallography Open Database"}, "values": {"band_gap_eV": 3.63, "gap_type": "indirect, but nearly direct", "valence_top_at": "zone-boundary point k = (0, 0, 0.5)", "conduction_bottom_at": "zone-boundary point k = (0, 0.5, 0)", "least_direct_gap_eV": 3.66, "least_direct_gap_at": "near k = (0.36, 0, 0.5)", "sizes_of_the_largest_moments_within_atomic_spheres_μB": {"Cu": 0.72, "O": 0.14}}, "ground_state": {"method": "r²SCAN", "program": "dft", "energy_above_hull_meV_per_atom": 33, "band_gap_eV": 1.47, "magnetic_order": "antiferromagnetic"}, "run_times": {"this_property": ["HSE06 single point with band energies (36 atoms, 24 k-points, bands at 6 k-points, spin-polarised): 2.8 min on 32 vCPUs (AMD EPYC)."]}}